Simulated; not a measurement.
{"material": "Yb₃Ge₅ on ZnO(000-1)", "family": "contacts to zinc oxide and gallium oxide", "design": {"semiconductor": "ZnO", "face": "(000-1)", "contact": "Yb3Ge5"}, "name": "Yb₃Ge₅ on ZnO(000-1)", "semiconductor": "ZnO", "semiconductor_face": "(000-1)", "contact": "Yb3Ge5", "contact_structure": "AlB₂ type with ordered vacancies", "contact_space_group": "P-62m", "spin": "none, so any magnetic order is left out", "terminating_element": null, "segregated_element": null, "method": "Periodic cells of alternating semiconductor and contact, each with two interfaces and its own orientation of the contact, which takes the strain. The learned potential PET-MAD chose each cell's endings and arrangement. Our DFT code then relaxed all but the semiconductor's middle in r²SCAN (PAW, 480 eV). A barrier joins r²SCAN's Fermi level to the bulk's HSE06 band edges through the electrostatic potential in that middle, with spin–orbit coupling in the valence edge. It is the named face's, and the interface energy is the mean of that face's and the opposite one's. The interface energy is against the bulk semiconductor and the strained contact, whose strain energy is the learned potential's, at the chemical potentials given, which are in the middle of any range that is left free, and against the pure element for any added atoms. That with no reservoir has each cell at the potentials that favour it least, of those that the two crystals allow. A relaxation has settled once its forces are under 0.12 eV/Å and the next step promises under 0.03 eV, or once they are under 0.35 eV/Å and two steps have gained under 0.03 eV.", "check_against_measurements": {"summary": "This method failed its comparison with measurements on such contacts. Against published electron barriers of 28 contacts on ZnO and β-Ga₂O₃, it was 0.57 eV off (root mean square), and 0.28 eV too low on average. The difference between two contacts was 0.75 eV off, which is worse than the 0.25 eV of predicting none, as it makes barriers vary with the metal far more than measured ones do. Compounds and interface energies are unchecked. That comparison came before the search was made to favour stoichiometric faces, and a rerun of most of its cases was still worse than predicting none. The calculated gaps of ZnO and β-Ga₂O₃ are only 2.50 and 4.19 eV, against a measured 3.35 (as quoted in Allen's thesis, University of Canterbury, 2008) and 4.88 (as quoted by Mock et al., Physical Review B 96, 245205, 2017), so hole barriers are probably too low. So these values are this method's, and aren't known to be a real contact's.", "properties": {}}, "notes": ["on this polar face the barrier is rough, as the potential's slope in the semiconductor's middle is followed in a straight line to the face", "every interface is clean and at 0 K; the search lets the outer 3 to 4 Å of each crystal mix, which for a reactive metal can take up most or all of the contact, as that may be only 11 Å thick", "the search is short and can miss the lowest arrangement, and the barriers have no image lowering or band bending", "the k-mesh is shifted to leave out the zone's centre, so states at a band's very edge aren't sampled; a negative barrier means that the Fermi level lies in the band, and its size is rough", "VASP supplied the band edges' small steps from the k-mesh to the true extrema, and the spin–orbit shift", "in choosing the cells, any more or less O than a stoichiometric face has was priced at whichever end of the semiconductor's range of chemical potentials favours it least", "the search could add or remove outer atoms, so the element that meets the contact needn't be the one that usually ends this face"], "caution": "Some of these results are doubtful; see the notes after them.", "electron_barrier_eV": -0.94, "hole_barrier_eV": 3.44, "hse06_band_gap_eV": 2.5, "interface_energy_J_per_m2": -2.64, "interface_energy_with_no_reservoir_J_per_m2": -0.39, "values_are": "means over the cells", "cells_without_a_result": 0, "barrier_standard_error_eV": 0.27, "barrier_standard_error_is": "from the 0.27 eV by which such a contact's cells usually scatter", "chemical_potentials_against_the_elements_eV": {"Zn": -1.64, "O": -1.64, "Yb": -0.88, "Ge": -0.53}, "cells": [{"contact_face": "(0001)", "contact_strains_percent": [-5.7, -5.7], "area_angstrom2": 36.3, "formula": "Ge15O34Yb15Zn31", "electron_barrier_eV": -0.94, "hole_barrier_eV": 3.44, "interface_energy_J_per_m2": -2.64, "rough_electron_barrier_at_the_opposite_face_eV": 0.81, "depth_of_the_deepest_atom_whose_bonding_differs_from_the_bulks_angstrom": 5.2, "k_mesh": [6, 6, 1], "largest_force_eV_per_angstrom": 0.09, "relaxation_settled": true, "thickest_mixed_layer_angstrom": 2.4, "contact_atoms": 30, "contact_atoms_over_3.6_angstrom_from_the_semiconductors": 16, "structure_from_the_learned_potential": {"lattice_angstrom": [[6.478, 0.0, 0.0], [3.239, 5.61, 0.0], [-4.019, -4.302, 40.332]], "species": ["Ge", "Ge", "Ge", "Ge", "Ge", "Yb", "Yb", "Yb", "O", "O", "O", "Yb", "Yb", "O", "O", "O", "Zn", "Zn", "Zn", "Zn", "Zn", "Zn", "Zn", "Zn", "O", "O", "O", "O", "Zn", "Zn", "Zn", "Zn", "O", "O", "O", "O", "Zn", "Zn", "Zn", "Zn", "O", "O", "O", "O", "Zn", "Zn", "Zn", "Zn", "O", "O", "O", "O", "Zn", "Zn", "Zn", "Zn", "O", "O", "O", "O", "Zn", "Zn", "Zn", "Zn", "O", "O", "O", "O", "Yb", "Zn", "Zn", "Zn", "O", "O", "O", "O", "Yb", "Yb", "Yb", "Ge", "Ge", "Ge", "Ge", "Ge", "Yb", "Yb", "Yb", "Ge", "Ge", "Ge", "Ge", "Ge", "Yb", "Yb", "Yb"], "cartesian_positions_angstrom": [[8.43, 4.446, -15.804], [5.158, 2.546, -15.74], [6.029, 4.83, -15.625], [9.99, 6.315, -15.628], [2.748, 2.155, -15.617], [7.254, 2.696, -13.24], [7.256, 6.259, -13.197], [4.15, 4.434, -13.229], [8.571, 4.457, -12.108], [5.027, 6.511, -12.075], [5.053, 2.434, -12.057], [2.969, 2.597, -10.486], [9.489, 6.326, -10.59], [3.232, 4.477, -9.184], [7.608, 6.749, -9.162], [7.674, 1.852, -8.999], [4.534, 4.276, -7.786], [8.428, 5.346, -7.91], [6.152, 2.344, -7.907], [2.66, 0.769, -8.09], [-0.086, 0.004, -5.711], [1.653, 2.801, -5.225], [3.234, 0.003, -5.715], [4.922, 2.772, -5.662], [4.804, 0.955, -4.895], [6.506, 3.778, -4.922], [1.567, 0.903, -4.947], [3.307, 3.723, -4.929], [4.858, 0.935, -2.929], [6.478, 3.74, -2.929], [1.619, 0.935, -2.929], [3.239, 3.74, -2.929], [0.0, 0.0, -2.296], [1.619, 2.805, -2.296], [3.239, 0.0, -2.296], [4.858, 2.805, -2.296], [0.0, 0.0, -0.316], [1.619, 2.805, -0.316], [3.239, 0.0, -0.316], [4.858, 2.805, -0.316], [4.858, 0.935, 0.316], [6.478, 3.74, 0.316], [1.619, 0.935, 0.316], [3.239, 3.74, 0.316], [4.858, 0.935, 2.296], [6.478, 3.74, 2.296], [1.619, 0.935, 2.296], [3.239, 3.74, 2.296], [0.0, 0.0, 2.929], [1.619, 2.805, 2.929], [3.239, 0.0, 2.929], [4.858, 2.805, 2.929], [-0.02, 0.009, 4.903], [1.596, 2.807, 4.874], [3.255, -0.02, 4.904], [4.876, 2.798, 4.893], [4.845, 0.946, 5.586], [6.482, 3.728, 5.608], [1.628, 0.937, 5.494], [3.232, 3.725, 5.485], [3.2, 3.69, 7.41], [1.636, 0.969, 7.426], [4.854, 0.981, 7.564], [6.496, 3.69, 7.588], [3.265, 5.583, 8.03], [6.419, 5.587, 8.22], [4.811, 2.872, 8.296], [1.672, 2.764, 8.269], [4.478, 4.807, 9.864], [7.452, 5.495, 10.027], [1.765, 2.677, 10.26], [5.443, 1.904, 10.336], [6.543, 3.789, 10.508], [1.784, 0.986, 11.353], [2.888, 3.923, 11.442], [5.41, 2.012, 12.298], [6.615, 3.849, 12.85], [3.261, 2.106, 12.894], [0.115, 0.19, 12.905], [2.803, 0.156, 15.272], [4.417, 3.893, 15.281], [1.161, 2.016, 15.297], [8.469, 4.352, 15.339], [5.236, 1.604, 15.572], [0.217, 0.133, 17.715], [6.506, 3.8, 17.673], [3.23, 2.132, 17.703], [7.616, 2.006, 20.079], [2.736, 0.146, 19.974], [4.398, 3.868, 20.03], [8.46, 4.307, 19.989], [5.208, 1.555, 20.008], [0.097, 0.112, 22.336], [6.516, 3.88, 22.326], [3.311, 2.037, 22.335]]}, "structure_relaxed_in_r2scan": {"lattice_angstrom": [[6.478, 0.0, 0.0], [3.239, 5.61, 0.0], [-4.169, -4.104, 39.182]], "species": ["Ge", "Ge", "Ge", "Ge", "Ge", "Yb", "Yb", "Yb", "O", "O", "O", "Yb", "Yb", "O", "O", "O", "Zn", "Zn", "Zn", "Zn", "Zn", "Zn", "Zn", "Zn", "O", "O", "O", "O", "Zn", "Zn", "Zn", "Zn", "O", "O", "O", "O", "Zn", "Zn", "Zn", "Zn", "O", "O", "O", "O", "Zn", "Zn", "Zn", "Zn", "O", "O", "O", "O", "Zn", "Zn", "Zn", "Zn", "O", "O", "O", "O", "Zn", "Zn", "Zn", "Zn", "O", "O", "O", "O", "Yb", "Zn", "Zn", "Zn", "O", "O", "O", "O", "Yb", "Yb", "Yb", "Ge", "Ge", "Ge", "Ge", "Ge", "Yb", "Yb", "Yb", "Ge", "Ge", "Ge", "Ge", "Ge", "Yb", "Yb", "Yb"], "cartesian_positions_angstrom": [[8.422, 4.236, -15.641], [5.153, 2.373, -15.508], [6.039, 4.649, -15.262], [9.958, 6.085, -15.317], [2.769, 1.932, -15.314], [7.279, 2.49, -13.041], [7.299, 6.058, -12.987], [4.143, 4.225, -13.017], [8.577, 4.254, -12.114], [5.013, 6.316, -12.06], [5.068, 2.222, -12.009], [3.046, 2.359, -10.384], [9.522, 6.142, -10.472], [3.312, 4.267, -9.302], [7.558, 6.419, -9.298], [7.777, 1.617, -9.215], [4.553, 4.008, -7.811], [8.487, 5.242, -7.891], [6.708, 2.195, -7.647], [2.67, 0.609, -8.049], [-0.033, -0.001, -5.675], [1.624, 2.795, -5.556], [3.214, 0.025, -5.621], [4.936, 2.808, -5.589], [4.834, 0.963, -4.9], [6.51, 3.806, -4.873], [1.579, 0.907, -4.878], [3.267, 3.712, -4.917], [4.858, 0.935, -2.929], [6.478, 3.74, -2.929], [1.619, 0.935, -2.929], [3.239, 3.74, -2.929], [0.0, 0.0, -2.296], [1.619, 2.805, -2.296], [3.239, 0.0, -2.296], [4.858, 2.805, -2.296], [0.0, 0.0, -0.316], [1.619, 2.805, -0.316], [3.239, 0.0, -0.316], [4.858, 2.805, -0.316], [4.858, 0.935, 0.316], [6.478, 3.74, 0.316], [1.619, 0.935, 0.316], [3.239, 3.74, 0.316], [4.858, 0.935, 2.296], [6.478, 3.74, 2.296], [1.619, 0.935, 2.296], [3.239, 3.74, 2.296], [0.0, 0.0, 2.929], [1.619, 2.805, 2.929], [3.239, 0.0, 2.929], [4.858, 2.805, 2.929], [-0.003, 0.007, 4.908], [1.616, 2.814, 4.872], [3.276, -0.01, 4.904], [4.882, 2.789, 4.893], [4.866, 0.943, 5.612], [6.49, 3.729, 5.579], [1.643, 0.943, 5.486], [3.248, 3.724, 5.502], [3.23, 3.689, 7.436], [1.666, 0.985, 7.42], [4.89, 0.957, 7.602], [6.488, 3.703, 7.55], [3.325, 5.576, 8.037], [6.432, 5.579, 8.193], [4.843, 2.875, 8.31], [1.655, 2.791, 8.24], [4.46, 4.909, 9.874], [7.386, 5.514, 10.027], [1.703, 2.774, 10.218], [5.312, 1.978, 10.258], [6.458, 3.832, 10.588], [1.62, 1.058, 11.273], [3.032, 3.895, 11.28], [5.212, 1.922, 12.253], [6.274, 3.722, 12.866], [3.102, 2.127, 12.742], [-0.033, 0.2, 12.758], [2.597, 0.128, 15.109], [4.185, 3.875, 15.008], [0.986, 2.041, 14.993], [8.227, 4.45, 15.014], [5.077, 1.546, 15.375], [0.202, 0.153, 17.267], [6.285, 3.722, 17.248], [3.02, 2.232, 17.255], [7.498, 2.052, 19.533], [2.605, 0.144, 19.375], [4.233, 3.898, 19.478], [8.258, 4.423, 19.296], [5.099, 1.586, 19.367], [-0.013, 0.119, 21.582], [6.352, 3.85, 21.597], [3.195, 2.054, 21.577]]}}], "notes_on_the_results": {"notes": ["in cell 1 one or more of the contact's atoms have at least four O neighbours, as in their oxide, which the mixed layer's thickness can miss; the barrier is that of this reacted interface", "in cell 1 the two interfaces together hold much more O than the semiconductor's formula gives, as the search could add and remove atoms; a real contact with less O to draw on could have another barrier", "at electron barriers under 0.37 eV the Fermi level is inside r²SCAN's own conduction band, whose electrons may hold the barrier up", "in its cell the two crystals have mixed, so the interface isn't abrupt: the barrier there is that of the mixed layer found, and not of the contact's own crystal and face, and the interface energy includes the heat of that reaction, as far as this thin cell and short search let it go", "the search could add or remove atoms at the chemical potentials given, as if from a reservoir, and the interface energy includes what that gained; had the two crystals been their only source, with pure elements left over, the same cells would give −0.39 J/m², or less if those elements reacted in turn", "the learned potential has this contact's own cell up to 6% from r²SCAN's, so its choice of cells, and the strain energy that the interface energy rests on, are less sure"]}, "run_times": ["structure search with the learned potential PET-MAD (95 atoms): 541 s on 16 vCPUs (AMD EPYC).", "r²SCAN relaxation in our DFT code (95 atoms): 1,556 s on 16 vCPUs (AMD EPYC).", "r²SCAN single point in our DFT code (95 atoms): 1,609 s on 16 vCPUs (AMD EPYC)."]}